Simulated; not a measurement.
{"formula": "TlTiVF6", "space_group": "C2/c", "property": "effective masses", "method": {"name": "r²SCAN+U without spin–orbit coupling or phonons, as the bare bands' conductivity masses, averaged over each edge's carriers at 300 K", "program": "The DFT code and BoltzTraP2 26.3.1", "known_error": "Our tests don't cover masses that fail their checks, or that are from a gap under 0.1 eV."}, "notes": ["Values are capped at 50 mₑ. A heavier mass is only rough, and the interpolation's noise can make it far too light.", "These masses can depend strongly on the U, and with the same U two codes differed by a quarter in one of our tests. Real carriers in such a crystal may hop as small polarons, which are left out.", "The remaining notes are on the crystal's structure and ground state.", "The crystal's structure is within 0.1 Å of space group P-31c.", "In our tests on five chlorides and bromides, the gap in r²SCAN with a U was up to 1.5 eV too narrow. We have tested no fluoride, whose gap may be several eV too narrow.", "r²SCAN+U can choose the wrong magnetic order, or give one to a crystal that really has none.", "With a U, an order of the d orbitals can distort a crystal far more than it really does."], "caution": "Some of these results are doubtful; see the notes after them.", "values": {"electron_mass_mₑ": null, "hole_mass_mₑ": null}, "structure": {"cell": {"a": 5.488, "b": 9.577, "c": 11.827, "beta": 90.19}, "sites": [["Tl", "4a", 0, 0, 0], ["Ti", "4e", 0, 0.3348, 0.25], ["V", "4e", 0, 0.6681, 0.25], ["F", "8f", 0.126, 0.4939, 0.1605], ["F", "8f", 0.1722, 0.1908, 0.1607], ["F", "8f", 0.1934, 0.184, 0.6579]], "relaxed_in": "r²SCAN+U (U = 1.4 eV on Ti and 1 eV on V)", "starting_structure": "a calculated one from the Alexandria database"}, "ground_state": {"method": "r²SCAN+U", "program": "dft", "energy_above_hull_meV_per_atom": 38, "magnetic_order": "antiferromagnetic"}, "notes_on_the_results": {"notes": ["Carrier masses, by BoltzTraP2 on the DFT code's bands in r²SCAN+U without spin–orbit coupling, whose gap is 1.56 eV. They are averaged over the carriers in all of a band edge's valleys at 300 K, with one relaxation time, and over magnetic domains. The figures in these notes are only a guide, and aren't given as values.", "Electrons: 130 mₑ at 40° from c, 370 at 40° from the normal to the bc plane and 570 along b, with a harmonic mean of 250. Their density-of-states mass, with all bands and valleys, is 32.1 mₑ. At the edge's own wavevector, the next band of its spin lies 0.03 eV higher. Among the states within 0.1 eV of the edge, that vertical distance falls to zero.", "Holes: 65 mₑ at 4° from a, 380 at 4° from the normal to the ab plane and 1200 along b, with a harmonic mean of 160. Their density-of-states mass, with all bands and valleys, is 26.3 mₑ. At the edge's own wavevector, the next band of its spin lies 0.02 eV lower. Among the states within 0.1 eV of the edge, that vertical distance falls to zero.", "The magnetic cell is twice as large as the crystal's primitive cell. That folds the bands, so the next band can be the same one, brought from another wavevector.", "These masses aren't settled, since they fail our usual checks: the electrons' interpolated slopes are too far from the calculated ones.", "The remaining notes are on the crystal's structure and ground state.", "The crystal's relaxation began in space group P-31c with 18 atoms in the primitive cell, and didn't keep that symmetry."]}, "run_times": {"this_property": ["r²SCAN+U single point with band energies, 5 runs (36 atoms, 60 k-points, spin-polarised): from 2.5 min (bands at 1 k-point) to 11 min (bands at 320 k-points) on 16 vCPUs, summing to 27 min.", "BoltzTraP2, band interpolation and Boltzmann transport (36 atoms, 20 bands, 50 irreducible k-points): 6 s on 4 vCPUs (AMD EPYC).", "Together these used 7.2 vCPU-hours."]}}